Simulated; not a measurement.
{"formula": "Cs2CoSe2", "space_group": "Ibam", "property": "orbital make-up of the electronic states", "method": {"name": "r²SCAN+rVV10, with Löwdin's projections of the states", "program": "our DFT code", "known_error": "In our tests on 61 crystals, our DFT code and VASP agreed within 0.05 eV on a centre and 1 point on a share nine times in ten, but another choice of orbitals often changes a share by 10 to 60% of itself, and typically moves a centre by 0.1 eV, or by 0.3 for an early metal's d and 0.7 for a metal's p."}, "notes": ["Our DFT code projects the states on free atoms' orbitals, made orthogonal by Löwdin's method, and our own script averages over energy, so counts and shares are approximate.", "A shell's centre is the mean energy of the middle 80% of its filled states, over all its element's atoms, and its marks are the means around their 10% and 90% points. Its count includes its share of the bonds, so a formally empty shell has one too.", "Energies are from the valence-band top, and states are counted down to −12 eV, or −17 for Cs 5p and Se 4p. A shell may have gaps between its marks, so its centre is a mean and needn't be a level. Weight in a distant band can pull a mark far out, and the centre too.", "The shares of the highest filled and the lowest empty state are means over any states that are degenerate with them. Those within 0.3 eV can differ, since a flatter band nearby can outweigh that state.", "The rest of the states lies in shells that aren't named, such as most elements' outer s, or in no orbital, as between the atoms. Most metals' empty p shells aren't projected on, so their neighbours' counts and shares take in part of that weight.", "The empty d shell of Cs isn't projected on, so the other atoms' shares take in part of that weight.", "These states are calculated without spin–orbit coupling, which would split Cs 5p and Se 4p.", "The remaining notes are on the crystal's structure and ground state.", "Without a U, the gap in r²SCAN+rVV10 of a compound with moments on an open d shell can be several times too narrow.", "r²SCAN+rVV10 can choose the wrong magnetic order, or give one to a crystal that really has none."], "values": {"filled_shells": {"Cs 5p": {"electrons_per_atom": 6.0, "centre_eV": -8.94, "lower_mark_eV": -9.3, "upper_mark_eV": -8.7}, "Co 3d": {"electrons_per_atom": 7.5, "centre_eV": -2.16, "lower_mark_eV": -3.7, "upper_mark_eV": -0.2}, "Se 4p": {"electrons_per_atom": 5.2, "centre_eV": -2.0, "lower_mark_eV": -3.8, "upper_mark_eV": -0.5}}, "shares_within_0.3_eV_of_the_valence_band_top_percent": {"Co 3d": 66, "Se 4p": 31, "the rest": 4}, "shares_within_0.3_eV_of_the_conduction_band_bottom_percent": {"Co 3d": 73, "Se 4p": 14, "the rest": 13}, "shares_of_the_highest_filled_state_percent": {"Co 3d": 65, "Se 4p": 32, "the rest": 3}, "shares_of_the_lowest_empty_state_percent": {"Co 3d": 79, "Se 4p": 9, "the rest": 13}}, "structure": {"cell": {"a": 7.385, "b": 14.222, "c": 6.523}, "sites": [["Cs", "8j", 0.1642, 0.3513, 0], ["Co", "4a", 0, 0, 0.25], ["Se", "8j", 0.1698, 0.0936, 0]], "relaxed_in": "r²SCAN+rVV10", "starting_structure": "a calculated one from the Materials Project"}, "ground_state": {"method": "r²SCAN+rVV10", "program": "our DFT code", "energy_above_hull_meV_per_atom": 0, "magnetic_order": "antiferromagnetic"}, "notes_on_the_results": {"notes": ["The highest energy at which Cs 5p holds most of the states is −8.57 eV, and the next band begins 4.40 eV above that."]}, "run_times": {"this_property": ["Our DFT code, r²SCAN+rVV10 single point with density of states (20 atoms, 48 k-points, 288-point k-mesh for the density of states, spin-polarised): 58 s on 16 vCPUs (AMD EPYC)."]}}